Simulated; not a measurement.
{"fragment": "CH3NCH2", "formula": "C2H5N", "face": "MnP-type RhSi(011)", "about": "Part of a network of reactions for the thermal atomic layer deposition of RhSi on itself. The slab was cut from the crystal at rev-vdW-DF2's lattice (a = 5.570, b = 3.107, c = 6.393 Å), and is 7.0 Å thick, with its lowest 50% of atoms held and Si outermost. In rev-vdW-DF2 it had the lowest surface energy of 38 endings of 9 low-index faces that aren't polar, each in its smallest cell, at chemical potentials midway between those of the film's equilibria with its two neighbouring solids. In rev-vdW-DF2's tests of this slab with Cl, CO and an adatom, a finer k-mesh than the energies' moved an energy of adsorption by up to 0.02 eV (1.2%), and more held layers by 0.05 eV (3.8%), where the percentages are of those energies' mean size. The film is taken to be this form of the crystal, though it may grow in another, or be amorphous.", "method": "Plane-wave PAW DFT. rev-vdW-DF2 made the structures and vibrations, from starts that learned potentials proposed, and r²SCAN+rVV10, optB88-vdW and RPBE are single points on those structures. optB88-vdW is close kin to rev-vdW-DF2, so their agreement shows little, and RPBE has no dispersion, so it binds large fragments too weakly. A star marks what is adsorbed. Each fragment is alone in its cell on a clean face, where a film that grows is crowded and rough. Energies are electronic, with no zero-point energy unless they say so. The slab is Rh48Si48, with its lowest 48 atoms held, in a cell of 1.58 nm² by 25 Å, with a dipole correction. Its k-mesh is 2×2 shifted for structures and 2×2 shifted for energies, which are extrapolated from a Gaussian smearing of 0.2 eV. Each energy had a search for lower electronic states. rev-vdW-DF2's also tested for a magnet, and the other methods have spin only where it found one. Free molecules and solids were relaxed in rev-vdW-DF2 too, in cells and meshes of their own, and each method has one cutoff for them and the slab. Atoms count as bonded within 1.22 times the sum of their covalent radii plus 0.1 Å, and hollows of different stacking aren't told apart. Wavenumbers are with the slab held still, so by the reduced mass the stretch of a bond to one of its atoms is too low, by up to about half where that atom is much the lighter.", "search": "The learned potential PET-MAD relaxed 48 starts, which were made by docking it at random sites. It then tried 32 changes to the lowest. Another learned potential relaxed 96 more starts. DFT relaxed 5 of the proposed structures.", "known_errors": ["Against 9 binding energies of H, O and small molecules on Ru, Rh and Ir, derived from measurements, the mean absolute error was 0.33 eV (29% of the mean size) in rev-vdW-DF2, 0.49 (43%) in r²SCAN+rVV10, 0.33 (29%) in optB88-vdW and 0.29 (25%) in RPBE. In rev-vdW-DF2, all of them were too strong. RPBE's error is mostly that of NH₃ and two alkanes, which it binds too weakly or not at all. In rev-vdW-DF2, 7 differences between them of over 0.2 eV (0.61 on average) were 25% off, and 100% had the right sign. So rev-vdW-DF2 missed our pass mark (0.2 eV and 25%, with differences under 50% off and 85% right in sign). Trends between faces are barely tested. No measured case had a halogen, a precursor or a large ligand, or was on Mo or a compound.", "A random 75 early fragments were searched again, about three times as hard and from another seed. In rev-vdW-DF2 that found a state over 0.1 eV lower (3% of a mean formation energy) in 6 of them, by at most 0.8 eV. The larger ones among them had had about 50 to 65 starts on PET-MAD, where later ones have 112."], "adsorption_energy_eV": {"reaction": "CH3NCH2(g) → CH3NCH2*", "rev-vdW-DF2": -1.48, "r²SCAN+rVV10": -1.65, "optB88-vdW": -1.5, "RPBE": -0.75, "range": "0.90 eV, 67% of their mean size (0.17 eV without RPBE)", "signs": "agree"}, "formation_energy_eV": {"reaction": "2 CH4(g) + NH3(g) → CH3NCH2* + 3 H2(g)", "rev-vdW-DF2": 1.63, "r²SCAN+rVV10": 1.84, "optB88-vdW": 1.55, "RPBE": 2.56, "range": "1.01 eV, 53% of their mean size (0.29 eV without RPBE)", "signs": "agree"}, "desorption": {"about": "Whole, by detailed balance with an ideal gas, assuming that every collision sticks with no barrier, on 15 sites a nm². It may react sooner. The adsorbate's atoms vibrate harmonically on a rigid slab, with imaginary modes and those under 50 cm⁻¹ raised to that, which understates the entropy of what is loosely bound.", "°C": [200, 300, 400], "rev-vdW-DF2_zero_point_change_on_adsorbing_eV": 0.07, "free_energy_of_adsorption_at_10_Pa_eV": {"rev-vdW-DF2": [-0.2, 0.04, 0.29], "r²SCAN+rVV10": [-0.37, -0.13, 0.12], "optB88-vdW": [-0.22, 0.02, 0.27], "RPBE": [0.52, 0.77, 1.01]}, "log10_rate_constant_per_s": {"rev-vdW-DF2": [1.9, 4.4, 6.2], "r²SCAN+rVV10": [0.1, 2.9, 4.9], "optB88-vdW": [1.7, 4.2, 6.0], "RPBE": [9.7, 10.8, 11.6], "range": [9.6, 7.9, 6.7], "range_without_RPBE": [1.8, 1.5, 1.3]}}, "in_rev-vdW-DF2": {"bonded": "N to 1 Si", "bonds_to_the_slab_Å": {"N4–Si(s)": [1.91]}, "own_bonds_Å": {"C1–H2": 1.09, "C1–H3": 1.09, "C1–N4": 1.29, "N4–C5": 1.47, "C5–H6": 1.1, "C5–H7": 1.1, "C5–H8": 1.1}, "bader_charge_e": -0.11, "bader_charges_e": {"C1": 0.64, "H2": 0.1, "H3": 0.07, "N4": -1.37, "C5": 0.3, "H6": 0.07, "H7": 0.02, "H8": 0.06}, "work_function_eV": {"clean": 4.84, "with_it": 3.95}, "largest_move_of_a_slab_atom_Å": 0.11, "wavenumbers_cm-1": "59 70 72 142 231 261 379 513 621 902 975 1079 1102 1234 1377 1406 1408 1440 1592 2936 3003 3004 3036 3118", "poses_and_their_eV_above_it_on_the_structures_mesh": [["N to 1 Si", 0.0], ["C to 1 Si; N to 1 Rh and 1 Si", 0.01], ["C to 1 Rh; N to 1 Si", 0.01], ["N to 1 Si", 0.04]], "structure_Å": "C1 0.00 0.00 2.78; H2 0.76 -0.65 2.33; H3 -0.12 0.05 3.86; N4 -0.76 0.68 1.99; C5 -1.80 1.57 2.53; H6 -2.76 1.27 2.10; H7 -1.83 1.50 3.63; H8 -1.59 2.60 2.21; Si(s) -0.52 0.57 0.11"}, "run_times": ["a search for a fragment's poses with the learned potential PET-MAD (104 atoms): 301 s on 16 vCPUs (AMD EPYC).", "relaxations with a learned potential, and not DFT (104 atoms): 27 s on one shared H100.", "rev-vdW-DF2 relaxation of a slab, 6 runs (96 to 104 atoms): 34 to 379 s each on 16 vCPUs (AMD EPYC).", "rev-vdW-DF2 single point on a slab, with a search for lower electronic states, 4 runs (96 to 104 atoms): 30 to 293 s each on 16 vCPUs (AMD EPYC).", "r²SCAN+rVV10 single point on a slab, with a search for lower electronic states, 2 runs (96 to 104 atoms): 138 to 144 s each on 16 vCPUs (AMD EPYC).", "optB88-vdW single point on a slab, with a search for lower electronic states, 2 runs (96 to 104 atoms): 26 to 48 s each on 16 vCPUs (AMD EPYC).", "RPBE single point on a slab, with a search for lower electronic states, 2 runs (96 to 104 atoms): 19 to 28 s each on 16 vCPUs (AMD EPYC).", "rev-vdW-DF2 force constants of an adsorbate by finite differences in the DFT code, 2 runs (104 atoms): 430 to 462 s each on 16 vCPUs (AMD EPYC)."]}